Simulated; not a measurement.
{"series": "Core levels after adsorption of HfCp2Me2 on amorphous SiO₂", "what_changes": "how the surface is ended", "about": "These values are gathered from the members' own records, and the series may have further members that aren't given here. A pair of members is compared in the methods that have both. The methods disagree on it if two put it in opposite orders, each by more than any stated margin, and it's otherwise too close to tell if one is within that margin. Signs are counted likewise. A percentage is null where the mean size is within the margin. Agreement between methods doesn't show that they're right.", "quantities": [{"quantity": "Hf 4f7/2 binding energy from the clean face's vacuum level, in eV", "methods_and_checks": ["Plane-wave PAW DFT in VASP 6.6.1, as the difference of total energies with and without a core hole, corrected on a surface for the hole's periodic images. Each functional takes the same structure, which r²SCAN+rVV10 in our DFT code relaxed, mostly from a learned potential's proposal. Each element's binding energies are tied to one measured line, so the functionals' agreement on their size shows little, and it's their changes between members that test them. The runs have a frozen core, and on our test molecules r²SCAN's 2p shifts of Al, Si, P and S were on average 6 to 7% larger than all-electron PySCF's, by up to 0.6 eV, and some metals' were off by as large a share or more. A small shift whose initial- and final-state parts nearly cancel can be off by a larger one. A member with unlike atoms of an element gives the sort that its note names. Unless the quantity names an element, that atom can be of another element from one member to the next, as the one that binds comes first. Outside metals each face has its own zero, its vacuum level, so a change of binding energy between faces includes that of their potentials, and spectra wouldn't show it as it stands. Members can differ in their site and coverage, and their own records have the known errors."], "members": [{"member": "amorphous SiO₂ with 4.1 OH per nm²", "note": "4f7/2 of Hf in HfCp2Me2 (which has no bond to the surface), bonded to 12 C; its sort is unchecked against measurements", "r²SCAN": 20.79, "HSE06": 20.6, "PBEsol": 20.57}, {"member": "dried amorphous SiO₂, with strained, exposed Si and 1.4 free OH per nm²", "note": "4f7/2 of Hf in HfCp2Me2, bonded to 2 H and 12 C; its own record has a doubt; its sort is unchecked against measurements", "r²SCAN": 22.85, "HSE06": 22.75, "PBEsol": 22.59}], "agreement": {"margin": 0.1, "all methods": {"on_each_member's_sign": {"agree": 2, "disagree": 0}, "on_each_pair's_order": {"agree": 1, "disagree": 0}}, "HSE06 against r²SCAN": {"on_each_member's_sign": {"agree": 2, "disagree": 0}, "on_each_pair's_order": {"agree": 1, "disagree": 0}, "mean_difference": -0.145, "mean_absolute_difference_as_percent_of_the_mean_size": 0.7, "mean_absolute_difference_in_changes_between_members_as_percent_of_their_mean_size": 4.4}, "PBEsol against r²SCAN": {"on_each_member's_sign": {"agree": 2, "disagree": 0}, "on_each_pair's_order": {"agree": 1, "disagree": 0}, "mean_difference": -0.24, "mean_absolute_difference_as_percent_of_the_mean_size": 1.1, "mean_absolute_difference_in_changes_between_members_as_percent_of_their_mean_size": 1.9}}}, {"quantity": "shift from free HfCp2Me2's Hf bonded to 12 C, in eV", "methods_and_checks": ["Plane-wave PAW DFT in VASP 6.6.1, as the difference of total energies with and without a core hole, corrected on a surface for the hole's periodic images. Each functional takes the same structure, which r²SCAN+rVV10 in our DFT code relaxed, mostly from a learned potential's proposal. Each element's binding energies are tied to one measured line, so the functionals' agreement on their size shows little, and it's their changes between members that test them. The runs have a frozen core, and on our test molecules r²SCAN's 2p shifts of Al, Si, P and S were on average 6 to 7% larger than all-electron PySCF's, by up to 0.6 eV, and some metals' were off by as large a share or more. A small shift whose initial- and final-state parts nearly cancel can be off by a larger one. A member with unlike atoms of an element gives the sort that its note names. Unless the quantity names an element, that atom can be of another element from one member to the next, as the one that binds comes first. Outside metals each face has its own zero, its vacuum level, so a change of binding energy between faces includes that of their potentials, and spectra wouldn't show it as it stands. Members can differ in their site and coverage, and their own records have the known errors."], "members": [{"member": "amorphous SiO₂ with 4.1 OH per nm²", "note": "4f7/2 of Hf in HfCp2Me2 (which has no bond to the surface), bonded to 12 C; counted from free HfCp2Me2's Hf bonded to 12 C; its sort is unchecked against measurements", "r²SCAN": -0.17, "HSE06": -0.18, "PBEsol": -0.23}, {"member": "dried amorphous SiO₂, with strained, exposed Si and 1.4 free OH per nm²", "note": "4f7/2 of Hf in HfCp2Me2, bonded to 2 H and 12 C; counted from free HfCp2Me2's Hf bonded to 12 C; its own record has a doubt; its sort is unchecked against measurements", "r²SCAN": 1.89, "HSE06": 1.97, "PBEsol": 1.8}], "agreement": {"margin": 0.1, "all methods": {"on_each_member's_sign": {"agree": 2, "disagree": 0}, "on_each_pair's_order": {"agree": 1, "disagree": 0}}, "HSE06 against r²SCAN": {"on_each_member's_sign": {"agree": 2, "disagree": 0}, "on_each_pair's_order": {"agree": 1, "disagree": 0}, "mean_difference": 0.035, "mean_absolute_difference_as_percent_of_the_mean_size": 4.4, "mean_absolute_difference_in_changes_between_members_as_percent_of_their_mean_size": 4.4}, "PBEsol against r²SCAN": {"on_each_member's_sign": {"agree": 2, "disagree": 0}, "on_each_pair's_order": {"agree": 1, "disagree": 0}, "mean_difference": -0.075, "mean_absolute_difference_as_percent_of_the_mean_size": 7.3, "mean_absolute_difference_in_changes_between_members_as_percent_of_their_mean_size": 1.5}}}, {"quantity": "C 1s binding energy from the clean face's vacuum level, in eV", "methods_and_checks": ["Plane-wave PAW DFT in VASP 6.6.1, as the difference of total energies with and without a core hole, corrected on a surface for the hole's periodic images. Each functional takes the same structure, which r²SCAN+rVV10 in our DFT code relaxed, mostly from a learned potential's proposal. Each element's binding energies are tied to one measured line, so the functionals' agreement on their size shows little, and it's their changes between members that test them. The runs have a frozen core, and on our test molecules r²SCAN's 2p shifts of Al, Si, P and S were on average 6 to 7% larger than all-electron PySCF's, by up to 0.6 eV, and some metals' were off by as large a share or more. A small shift whose initial- and final-state parts nearly cancel can be off by a larger one. A member with unlike atoms of an element gives the sort that its note names. Unless the quantity names an element, that atom can be of another element from one member to the next, as the one that binds comes first. Outside metals each face has its own zero, its vacuum level, so a change of binding energy between faces includes that of their potentials, and spectra wouldn't show it as it stands. Members can differ in their site and coverage, and their own records have the known errors."], "members": [{"member": "amorphous SiO₂ with 4.1 OH per nm²", "note": "1s of C in HfCp2Me2 (which has no bond to the surface), bonded to 3 H and Hf; the mean of 1 at 287.95 and 1 at 288.59 in r²SCAN; its sort is unchecked against measurements", "r²SCAN": 288.27, "HSE06": 288.29, "PBEsol": 288.35}, {"member": "dried amorphous SiO₂, with strained, exposed Si and 1.4 free OH per nm²", "note": "1s of C in HfCp2Me2, bonded to 3 H and Hf, and to Si of the surface; its own record has a doubt; its sort is unchecked against measurements", "r²SCAN": 291.02, "HSE06": 291.08, "PBEsol": 291.05}], "agreement": {"margin": 0.1, "all methods": {"on_each_member's_sign": {"agree": 2, "disagree": 0}, "on_each_pair's_order": {"agree": 1, "disagree": 0}}, "HSE06 against r²SCAN": {"on_each_member's_sign": {"agree": 2, "disagree": 0}, "on_each_pair's_order": {"agree": 1, "disagree": 0}, "mean_difference": 0.04, "mean_absolute_difference_as_percent_of_the_mean_size": 0.0, "mean_absolute_difference_in_changes_between_members_as_percent_of_their_mean_size": 1.5}, "PBEsol against r²SCAN": {"on_each_member's_sign": {"agree": 2, "disagree": 0}, "on_each_pair's_order": {"agree": 1, "disagree": 0}, "mean_difference": 0.055, "mean_absolute_difference_as_percent_of_the_mean_size": 0.0, "mean_absolute_difference_in_changes_between_members_as_percent_of_their_mean_size": 1.8}}}, {"quantity": "shift from free HfCp2Me2's C bonded to 3 H and Hf, in eV", "methods_and_checks": ["Plane-wave PAW DFT in VASP 6.6.1, as the difference of total energies with and without a core hole, corrected on a surface for the hole's periodic images. Each functional takes the same structure, which r²SCAN+rVV10 in our DFT code relaxed, mostly from a learned potential's proposal. Each element's binding energies are tied to one measured line, so the functionals' agreement on their size shows little, and it's their changes between members that test them. The runs have a frozen core, and on our test molecules r²SCAN's 2p shifts of Al, Si, P and S were on average 6 to 7% larger than all-electron PySCF's, by up to 0.6 eV, and some metals' were off by as large a share or more. A small shift whose initial- and final-state parts nearly cancel can be off by a larger one. A member with unlike atoms of an element gives the sort that its note names. Unless the quantity names an element, that atom can be of another element from one member to the next, as the one that binds comes first. Outside metals each face has its own zero, its vacuum level, so a change of binding energy between faces includes that of their potentials, and spectra wouldn't show it as it stands. Members can differ in their site and coverage, and their own records have the known errors."], "members": [{"member": "amorphous SiO₂ with 4.1 OH per nm²", "note": "1s of C in HfCp2Me2 (which has no bond to the surface), bonded to 3 H and Hf; the mean of 1 at -0.47 and 1 at 0.17 in r²SCAN; counted from free HfCp2Me2's C bonded to 3 H and Hf; its sort is unchecked against measurements", "r²SCAN": -0.15, "HSE06": -0.16, "PBEsol": -0.21}, {"member": "dried amorphous SiO₂, with strained, exposed Si and 1.4 free OH per nm²", "note": "1s of C in HfCp2Me2, bonded to 3 H and Hf, and to Si of the surface; counted from free HfCp2Me2's C bonded to 3 H and Hf; its own record has a doubt; its sort is unchecked against measurements", "r²SCAN": 2.59, "HSE06": 2.64, "PBEsol": 2.48}], "agreement": {"margin": 0.1, "all methods": {"on_each_member's_sign": {"agree": 2, "disagree": 0}, "on_each_pair's_order": {"agree": 1, "disagree": 0}}, "HSE06 against r²SCAN": {"on_each_member's_sign": {"agree": 2, "disagree": 0}, "on_each_pair's_order": {"agree": 1, "disagree": 0}, "mean_difference": 0.02, "mean_absolute_difference_as_percent_of_the_mean_size": 2.2, "mean_absolute_difference_in_changes_between_members_as_percent_of_their_mean_size": 2.2}, "PBEsol against r²SCAN": {"on_each_member's_sign": {"agree": 2, "disagree": 0}, "on_each_pair's_order": {"agree": 1, "disagree": 0}, "mean_difference": -0.085, "mean_absolute_difference_as_percent_of_the_mean_size": 6.2, "mean_absolute_difference_in_changes_between_members_as_percent_of_their_mean_size": 1.8}}}, {"quantity": "shift from free HfCp2Me2's C bonded to H, 2 C and Hf, in eV", "methods_and_checks": ["Plane-wave PAW DFT in VASP 6.6.1, as the difference of total energies with and without a core hole, corrected on a surface for the hole's periodic images. Each functional takes the same structure, which r²SCAN+rVV10 in our DFT code relaxed, mostly from a learned potential's proposal. Each element's binding energies are tied to one measured line, so the functionals' agreement on their size shows little, and it's their changes between members that test them. The runs have a frozen core, and on our test molecules r²SCAN's 2p shifts of Al, Si, P and S were on average 6 to 7% larger than all-electron PySCF's, by up to 0.6 eV, and some metals' were off by as large a share or more. A small shift whose initial- and final-state parts nearly cancel can be off by a larger one. A member with unlike atoms of an element gives the sort that its note names. Unless the quantity names an element, that atom can be of another element from one member to the next, as the one that binds comes first. Outside metals each face has its own zero, its vacuum level, so a change of binding energy between faces includes that of their potentials, and spectra wouldn't show it as it stands. Members can differ in their site and coverage, and their own records have the known errors."], "members": [{"member": "amorphous SiO₂ with 4.1 OH per nm²", "note": "1s of C in HfCp2Me2 (which has no bond to the surface), bonded to H, 2 C and Hf; counted from free HfCp2Me2's C bonded to H, 2 C and Hf; its sort is unchecked against measurements", "r²SCAN": -0.35, "HSE06": -0.36, "PBEsol": -0.4}, {"member": "dried amorphous SiO₂, with strained, exposed Si and 1.4 free OH per nm²", "note": "1s of C in HfCp2Me2, bonded to H, 2 C and Hf; counted from free HfCp2Me2's C bonded to H, 2 C and Hf; its own record has a doubt; its sort is unchecked against measurements", "r²SCAN": 1.31, "HSE06": 1.34, "PBEsol": 1.26}], "agreement": {"margin": 0.1, "all methods": {"on_each_member's_sign": {"agree": 2, "disagree": 0}, "on_each_pair's_order": {"agree": 1, "disagree": 0}}, "HSE06 against r²SCAN": {"on_each_member's_sign": {"agree": 2, "disagree": 0}, "on_each_pair's_order": {"agree": 1, "disagree": 0}, "mean_difference": 0.01, "mean_absolute_difference_as_percent_of_the_mean_size": 2.4, "mean_absolute_difference_in_changes_between_members_as_percent_of_their_mean_size": 2.4}, "PBEsol against r²SCAN": {"on_each_member's_sign": {"agree": 2, "disagree": 0}, "on_each_pair's_order": {"agree": 1, "disagree": 0}, "mean_difference": -0.05, "mean_absolute_difference_as_percent_of_the_mean_size": 6.0, "mean_absolute_difference_in_changes_between_members_as_percent_of_their_mean_size": 0.0}}}]}